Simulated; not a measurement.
{"formula": "CuInSe2", "space_group": "I-42m", "property": "relaxed structure and formation energy", "method": {"name": "r²SCAN+rVV10", "program": "dft", "known_error": "On compounds with a large volume per atom in our tests, it missed measured formation enthalpies by 0.06 eV per atom and volumes by 1.7% on average. Its competing phases and elements may have used any of our builds. Put on one zero, their energies agreed within 0.13 meV per atom in nine of ten, but about one magnetic run in fifty ended in another state."}, "notes": ["A learned potential took the relaxation's first steps, and DFT finished it. No distortion of lower symmetry was looked for, except any that an order of spins or orbitals brings, so the crystal may be unstable against one.", "The hull is built from a list of measured and predicted phases of these elements, in the same method. Most of those were relaxed by a learned potential and then loosely by DFT, which in a few left the potential's cell as it was.", "In our tests the cohesive energies of 22 transition metals missed by 0.4 eV per atom on average, and a compound carries its elements' errors in proportion.", "The formation energy is relative to fcc Cu, fcc In and trigonal Se.", "r²SCAN+rVV10 puts Cu's and Ag's filled d levels too high, so such a compound's gap is typically 0.6 to 1.1 eV too narrow, and can close."], "structure": {"cell": {"a": 5.754, "c": 12.373}, "sites": [["Cu", "4e", 0, 0, 0.1001], ["In", "4d", 0, 0.5, 0.25], ["Se", "8i", 0.2231, 0.2231, 0.3831]], "relaxed_in": "r²SCAN+rVV10", "before_relaxation": {"source": "a calculated one from the Open Quantum Materials Database", "space_group": "I-42m", "cell": {"a": 5.854, "c": 12.872}, "sites": [["Cu", "4e", 0, 0, 0.0994], ["In", "4d", 0, 0.5, 0.25], ["Se", "8i", 0.226, 0.226, 0.379]]}}, "values": {"formation_energy_eV_per_atom": -0.444, "energy_above_hull_meV_per_atom": 92, "cohesive_energy_eV_per_atom": 3.49, "band_gap_eV": 1.37, "gap_is_direct": false, "least_direct_gap_eV": 1.8, "density_g_per_cm3": 5.45, "volume_Å3_per_atom": 25.61, "magnetic_order": "none", "dimensions_of_bonding": 3, "is_polar": false, "nearest_neighbours_Å": {"Cu–Se": 2.26, "In–Se": 2.63}, "neighbours": {"Cu": "2 Se at 2.26 Å and 1 Cu at 2.48 Å", "In": "4 Se at 2.63 Å [InSe₄ tetrahedron, angles 102 to 113°]", "Se": "1 Cu at 2.26 Å and 2 In at 2.63 Å"}, "shortest_distances_of_other_pairs_Å": {"Cu–In": 3.42}, "lowest_mixture_of_other_formulas": [{"formula": "CuIn3Se5", "space_group": "P1", "share_of_atoms": 0.562, "formation_energy_eV_per_atom": -0.611, "structure_is_from": "the Materials Project"}, {"formula": "Cu2InSe3", "space_group": "Cc", "share_of_atoms": 0.375, "formation_energy_eV_per_atom": -0.429, "structure_is_from": "OQMD"}, {"formula": "Cu", "share_of_atoms": 0.062}], "energy_above_that_mixture_meV_per_atom": 60}, "measured": ["Measured on CuInSe2 (phase not stated): band gap 1.04 eV (bulk).", "Measured on CuInSe2 (tetragonal, I-42d): band gap 1.01 eV (direct).", "Measured on CuInSe2 (chalcopyrite, I-42d): band gap 1.04 eV.", "Measured on CuInSe2 (chalcopyrite, I-42d): band gap 0.99 eV.", "Measured on CuInSe2 (I-42d): band gap 1.01 eV.", "Measured on CuInSe2 (I-42d): cohesive energy 3.239 eV per atom (heat of atomization).", "Measured on CuInSe2 (I-42d): cohesive energy 3.239 eV per atom (mass spectrometry).", "Measured on CuInSe2 (chalcopyrite, I-42d): density 5.77 g/cm³.", "Measured on CuInSe2 (I-42d): formation enthalpy -0.52 eV/atom.", "Measured on CuInSe2 (I-42d): formation enthalpy -200 kJ/mol.", "Measured on InCuSe2 (I-42d): volume 24.29 Å³/atom (diffraction).", "Measured on InCuSe2 (I-42d): volume 24.30 Å³/atom (293 K, diffraction)."], "notes_on_the_results": {"notes": ["Through its 4 Se, In shares corners with 4 In (In–Se–In 102°). That count leaves out Cu.", "The crystal lies 92 meV per atom above another structure of this formula, a measured one (COD 1563481) in space group I-42d. That structure has a formation energy of −0.537 eV per atom and 24.2 Å³ per atom, and is listed with 8 atoms in its primitive cell. On its own mesh of k-points, that structure's gap is zero in r²SCAN+rVV10.", "No moments survive from a start with parallel spins.", "The band gap is indirect, from a point near k = (0.33, 0, 1) to Γ. The least direct gap lies at Γ. Here k is in the reciprocal axes of the conventional cell."]}, "run_times": {"relaxation_and_ground_state": ["The learned potential PET-MAD, first guess at the structure, which DFT may not use (8 atoms): 14 s on 4 vCPUs (AMD EPYC).", "r²SCAN+rVV10 single point, 2 runs (8 atoms): 17 s (75 k-points, spin-polarised) and 17 s (200 k-points) on 4 vCPUs (AMD EPYC).", "r²SCAN+rVV10 relaxation (8 atoms, 75 k-points, 6 steps): 20 s on 4 vCPUs (AMD EPYC).", "r²SCAN+rVV10 single point with band energies, 3 runs (8 atoms, 75 k-points): from 16 s (bands at 32 k-points) to 19 s (bands at 28 k-points) on 4 vCPUs (AMD EPYC), summing to 53 s.", "Together these used 8.1 vCPU-minutes."]}}